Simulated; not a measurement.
{"formula": "Cs3NaMn2Cl9", "space_group": "P-3m1", "property": "orbital make-up of the electronic states", "method": {"name": "r²SCAN+U+rVV10 (U = 1.7 eV on Mn), with Löwdin's projections of the states", "program": "our DFT code", "known_error": "In our tests on eleven compounds of Cr to Ni, VASP's U, which acts on other orbitals than our DFT code's, gave the d states 1 to 9 points more of the valence edge, in one made the lowest empty state another band's, and moved the d states' centre up by up to 0.4 eV and the anion's p down by up to 0.6 in the five where those were compared, while another choice of orbitals often changes a share by 10 to 60% of itself."}, "notes": ["Our DFT code projects the states on free atoms' orbitals, made orthogonal by Löwdin's method, and our own script averages over energy, so counts and shares are approximate.", "A shell's centre is the mean energy of the middle 80% of its filled states, over all its element's atoms, and its marks are the means around their 10% and 90% points. Its count includes its share of the bonds, so a formally empty shell has one too.", "Energies are from the Fermi level, and states are counted down to −12 eV, or −17 for Cs 5p and Cl 3p. A shell may have gaps between its marks, so its centre is a mean and needn't be a level. Weight in a distant band can pull a mark far out, and the centre too.", "The U lowers the filled states of the shell that it acts on and raises the empty ones, so these figures depend on its size.", "Densities of states are of both spins, and are converged to about 5%, except beside narrow peaks and in dips. Those at the Fermi level are averaged over about 0.1 eV, so beside a steep edge they take in its tail.", "The empty d shell of Cs isn't projected on, though those of Ca, Sr and Ba are. So the other atoms' figures take in part of that weight, and can read up to about a fifth higher than they would beside one of those three.", "The rest of the states lies in shells that aren't named, such as most elements' outer s, or in no orbital, as between the atoms. Most metals' empty p shells aren't projected on, so their neighbours' counts and shares take in part of that weight.", "These states are calculated without spin–orbit coupling, which would split Cs 5p.", "The remaining notes are on the crystal's structure and ground state.", "r²SCAN+U+rVV10 can choose the wrong magnetic order, or give one to a crystal that really has none."], "caution": "The crystal's structure or ground state is in some doubt; see the notes after the results.", "values": {"filled_shells": {"Cs 5p": {"electrons_per_atom": 6.0, "centre_eV": -6.58, "lower_mark_eV": -6.7, "upper_mark_eV": -6.1}, "Mn 3d": {"electrons_per_atom": 5.1, "centre_eV": -3.65, "lower_mark_eV": -4.6, "upper_mark_eV": -1.4}, "Cl 3p": {"electrons_per_atom": 5.7, "centre_eV": -2.17, "lower_mark_eV": -4.1, "upper_mark_eV": -1.1}}, "states_at_the_fermi_level_per_eV_per_atom": 0.15, "mean_states_per_eV_per_atom_in_ranges_from_the_fermi_level": {"−1.5 to 0 eV": 0.68, "−0.3 to 0 eV": 0.098, "0 to 0.3 eV": 0.22, "0 to 1.5 eV": 0.044}, "shares_at_the_fermi_level_percent": {"Cl 3p": 65, "Mn 3d": 33, "the rest": 2}, "states_at_the_fermi_level_per_eV_per_atom_of_its_element": {"Mn 3d": 0.38, "Cl 3p": 0.17}}, "structure": {"cell": {"a": 7.201, "c": 8.896}, "sites": [["Cs", "1a", 0, 0, 0], ["Cs", "2d", "1/3", "2/3", 0.3412], ["Na", "1b", 0, 0, 0.5], ["Mn", "2d", "1/3", "2/3", 0.8343], ["Cl", "3e", 0.5, 0, 0], ["Cl", "6i", 0.1734, 0.8266, 0.683]], "relaxed_in": "r²SCAN+U+rVV10 (U = 1.7 eV on Mn)", "starting_structure": "a calculated one from the Alexandria database"}, "ground_state": {"method": "r²SCAN+U+rVV10", "program": "our DFT code", "energy_above_hull_meV_per_atom": 0, "magnetic_order": "ferromagnetic", "kind_of_order_is_decided_in_this_method": false}, "notes_on_the_results": {"notes": ["Within 1.5 eV of the Fermi level the density of states, per eV and atom and averaged over about 0.1 eV, is highest (1.93) at the lower end of that range. Within 1.5 eV of the Fermi level it is lowest (0.000) at the upper end of that range.", "The remaining notes are on the crystal's structure and ground state.", "The magnetic order is undecided, since the lowest states are too close to rank with confidence.", "The Mn ions lie on a symmetry axis and, by a rough count from the net moment, may have their d level partly filled, and no run started from a Jahn–Teller distortion that alternates from ion to ion. So r²SCAN+U+rVV10 could have missed a gap that needs such a distortion, or an order of the orbitals or charges.", "The electrons with a U may settle in several states, and this is the lowest that a search found in this cell.", "The ground state's Fermi level lies about 0.2 eV below a gap of about 3.3 eV, with 1 hole between them for every 15 atoms.", "The crystal comes out as a metal with its U, which suits insulators: a U favours moments, and an order of charges or orbitals that would open a gap can be missed."]}, "run_times": {"this_property": ["Our DFT code, r²SCAN+U+rVV10 single point with density of states (15 atoms, 144 k-points, 968-point k-mesh for the density of states, spin-polarised): 84 s on 16 vCPUs (Intel Xeon)."]}}